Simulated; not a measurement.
{"formula": "Sc2HfCo3", "space_group": "P4/mmm", "property": "magnetic moments under pressure", "method": {"name": "r²SCAN, from cells of slightly less and more volume with the shape and atoms relaxed, at 0 K", "program": "dft", "known_error": "In our tests of r²SCAN on three strongly magnetic metals, the net moment's fall with pressure was within 12% of the measured one in two of them, but three times too small in YFe₂, and in 29 crystals whose d ln m/d ln V was 1 or more, another meta-GGA found no magnetic order in half, and typically differed by a factor of two in the rest."}, "notes": ["The values leave out spin–orbit coupling.", "The remaining notes are on the crystal's structure and ground state.", "r²SCAN can give a metal moments that are too large, or that the real one lacks, and can choose the wrong order."], "structure": {"cell": {"a": 3.148, "c": 9.464}, "sites": [["Sc", "2g", 0, 0, 0.3355], ["Hf", "1a", 0, 0, 0], ["Co", "1d", 0.5, 0.5, 0.5], ["Co", "2h", 0.5, 0.5, 0.1599]], "relaxed_in": "r²SCAN", "starting_structure": "a calculated one from the Open Quantum Materials Database"}, "values": {"log_moment_slope_with_log_volume": 1.85, "hydrostatic_bulk_modulus_GPa": 118}, "ground_state": {"method": "r²SCAN", "program": "dft", "energy_above_hull_meV_per_atom": 0, "magnetic_order": "ferromagnetic"}, "notes_on_the_results": {"notes": ["With 2% less and more volume (steps of 0.02 in ln V), and the shape and atoms relaxed, in the same magnetic order, the pressure changes by +2.46 and −2.26 GPa, which is a bulk modulus of 118 GPa. Each 1% of volume changes a by 0.32% and c by 0.37%.", "The integral of the spin density's size, which is 1.00 μB per atom, changes by −3.70% when squeezed and by +3.71% when stretched, so d ln m/d ln V is 1.85. The net moment changes by +0.015 and −0.014 μB per formula unit."]}, "run_times": {"this_property": ["r²SCAN relaxation in a fixed cell, 5 runs (6 atoms, 968 k-points, spin-polarised): from 10 s (1 step) to 23 s (4 steps) on 16 vCPUs, summing to 79 s."]}}